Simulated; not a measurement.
{"formula": "Ni2GeSe3", "space_group": "Imm2", "property": "Bader charges", "method": {"name": "r²SCAN, with Bader's analysis of the density", "program": "our DFT code", "known_error": "In our tests on over 100 crystals, our DFT code's and VASP's mean charges of an element differed by 0.01 e in the median, and by about 0.3 e at most, in perchlorates, where our DFT code's match a calculation with all the electrons."}, "notes": ["A Bader charge is not an oxidation state: in a salt it's usually smaller, and in an alloy it also counts how the atoms share the space.", "Our own script averages the atoms' charges, and gives any maximum of the density on a bond between two like atoms of a non-metal or metalloid to those atoms.", "Electrons between the atoms, as in an electride, count as an atom's unless the density has a maximum there.", "The remaining notes are on the crystal's structure and ground state.", "Without a U, r²SCAN can turn an insulating sulfide or selenide with moments into a metal, as r²SCAN did GaV₄S₈ in our tests, though most such metals had no gap in HSE06 either."], "caution": "The crystal's structure or ground state is in some doubt; see the notes after the results.", "values": {"mean_charges_e": {"Ni": 0.36, "Ge": 0.77, "Se": -0.49}, "mean_basin_volumes_Å3": {"Ni": 14.1, "Ge": 18.3, "Se": 25.2}}, "structure": {"cell": {"a": 3.846, "b": 11.54, "c": 5.512}, "sites": [["Ni", "4d", 0, 0.3344, 0], ["Ge", "2a", 0, 0, 0.0327], ["Se", "2b", 0, 0.5, 0.2327], ["Se", "4d", 0, 0.1814, 0.2719]], "relaxed_in": "r²SCAN", "starting_structure": "a calculated one from the Alexandria database"}, "ground_state": {"method": "r²SCAN", "program": "our DFT code", "energy_above_hull_meV_per_atom": 137, "magnetic_order": "antiferromagnetic", "kind_of_order_is_decided_in_this_method": false}, "notes_on_the_results": {"notes": ["The remaining notes are on the crystal's structure and ground state.", "The magnetic order is undecided, since the lowest states are too close to rank with confidence. Only some starts reach its moments, and DFT often gives such a metal moments that the real one lacks, so this one's may not be real."]}, "run_times": {"this_property": ["Our DFT code, r²SCAN single point with Bader charges (12 atoms, 480 k-points, spin-polarised): 4.1 min on 16 vCPUs (Intel Xeon)."]}}